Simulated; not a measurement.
{"formula": "TaON", "space_group": "P2_1/c", "property": "point defect", "of": {"defect": "interstitial H"}, "method": {"name": "HSE06 supercell at one k-point, with the atoms relaxed from where r²SCAN left them after a search in PBEsol, and corrected for its size, with r²SCAN's changes of energy in a larger supercell of 192 atoms", "program": "VASP 6.6.1, with our DFT code for the band gap and the permittivities, and pydefect 0.10.1 for the correction", "known_error": "Hydrogen's levels were 0.09 eV from measured ones on average in eight semiconductors, though in wide gaps it came out deep where a shallow state is also seen; those tests had no larger supercell and no relaxation in the hybrid."}, "notes": ["Charges from +1 to −1 were calculated, in a supercell of 96 atoms whose images lie 10.4 Å apart. There, at one mean-value k-point, away from Γ, VASP relaxed 18 defect structures with PBEsol, and then, with r²SCAN, the best at each charge that the defect held. A relaxation stops, often at its first step in the second functional, once it is predicted to gain under 4 meV more in the first or 8 meV in the second, and that gain is counted. One that runs out of steps may have up to 50 meV left. The size correction (after Kumagai and Oba) uses a static permittivity of 19 to 33 by axis.", "Only its likeliest places were calculated, so a lower one may have been missed. Only the nearest neighbours are listed, so longer bonds may be left out.", "In such a compound of Ta, HSE06's gap may be too wide as well as too narrow, and the levels' depths err with it.", "The remaining notes are on the crystal's structure and ground state.", "The gap in r²SCAN is typically 20 to 30% too narrow, by our tests."], "caution": "The crystal's structure or ground state is in some doubt; see the notes after the results.", "values": {"host_band_gap_eV": 3.15, "stable_charges": [1, -1], "transition_levels": [{"charges": "+1/-1", "above_valence_band_eV": 2.88, "below_conduction_band_eV": 0.28}]}, "structure": {"cell": {"a": 4.972, "b": 5.035, "c": 5.186, "beta": 99.64}, "sites": [["Ta", "4e", 0.207, 0.0453, 0.2839], ["O", "4e", 0.4378, 0.1742, 0.653], ["N", "4e", 0.0557, 0.744, 0.5211]], "relaxed_in": "r²SCAN", "starting_structure": "a measured one from the Crystallography Open Database"}, "ground_state": {"method": "r²SCAN", "program": "our DFT code", "energy_above_hull_meV_per_atom": 0, "magnetic_order": "none"}, "notes_on_the_results": {"notes": ["VASP then relaxed the perfect cell and two of the defect's structures in HSE06, on the same lattice. The perfect cell's atoms moved by up to 0.01 Å, which gained 0.03 eV, and the defect's structures were given the same moves beforehand. The valence-band top is the perfect cell's highest level, moved by r²SCAN's step from its k-point to the true top. The gap of 3.15 eV is HSE06's by our DFT code on r²SCAN's structure, plus the 0.03 eV by which relaxing widened it at the cell's k-point. These values leave out spin–orbit coupling, which hardly changes the ground state's gap.", "With r²SCAN, VASP also relaxed the states that are stable or nearly so in a larger supercell, of 192 atoms whose images lie 13.1 Å apart, and corrected them likewise. That changed their energies by +0.01 eV at +1 and −0.01 eV at −1. HSE06 wasn't run in that cell, and its energies at those charges are given the same changes.", "As the Fermi level rises through the gap, the defect's charge goes from +1 to −1. (+1/−1) lies 2.88 eV above the valence-band top and 0.28 eV below the conduction-band bottom. It takes more than one electron at once (negative U), and there the charge 0 lies 0.26 eV higher by a hydrogen-like estimate.", "Counting from the valence-band top, the study from r²SCAN's energies, in HSE06's gap of 3.12 eV on r²SCAN's structure, has (+1/−1) at 2.80 eV.", "At a charge of +1, it has 1 O at 0.98 Å. At a charge of −1, it has 2 Ta at 1.87 Å, 1 O at 1.96 Å and 4 N at 2.05 to 2.20 Å.", "The defect's own relaxation in HSE06 gained 0.01 eV at +1 and 0.01 eV at −1.", "From H₂ gas at 1000 K and 1 bar, whatever else that would form, H⁺ costs −0.80 eV with the Fermi level at the valence-band top.", "The remaining notes are on the crystal's structure and ground state.", "Only estimates put some other structures of this formula higher, so one may still be lower. They rest partly on a stored DFT result in ABINIT's r²SCAN, shifted by a fit to the scale of our DFT code's r²SCAN, and partly on a structure that a learned potential relaxed, and DFT didn't."]}, "run_times": {"this_property": ["Our DFT code, r²SCAN single point (12 atoms, 80 k-points): 8 s on 4 vCPUs (AMD EPYC).", "Our DFT code, HSE06 single point with band energies (12 atoms, 80 k-points, bands at 5 k-points): 49 s on 16 vCPUs (AMD EPYC).", "Our DFT code, r²SCAN single point with band energies (12 atoms, 160 k-points, bands at 4 k-points): 14 s on 4 vCPUs (AMD EPYC).", "Our DFT code, r²SCAN DFPT Γ-point phonons, permittivity and Born charges with their ground state (12 atoms, 120 k-points, further k-points of its own for the field's response): 18 s on 16 vCPUs (AMD EPYC).", "pydefect, finite-size charge corrections, 24 runs: 2 to 3 s each on 4 vCPUs (AMD EPYC), summing to 63 s.", "Its runs, timed or not, include those on the perfect crystal, and the semilocal search for the defect's structures."]}}